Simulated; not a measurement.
{"material": "amorphous Si₀.₈B₀.₂O₁.₃₈N₀.₃₅ on InAs", "family": "amorphous insulators on silicon, germanium and other cubic channels", "design": {"channel": "InAs", "host": "Si", "guest": "B", "share": 0.2, "nitrogen": 0.2}, "what": "band alignment of amorphous Si₀.₈B₀.₂O₁.₃₈N₀.₃₅ and InAs(001), as the mean of 10 stacks", "method": "A stack is periodic, with two abrupt interfaces on InAs(001), and has no native oxide, interlayer, hydrogen or fixed charge. Both of the channel's faces end in In. The insulator has just enough extra anions to take the electrons of the faces' cut bonds. The insulator was melted and quenched between the faces by the learned potential PET-MAD, with every mass set to 25 u, under restraints that keep the channel whole, its back bonds free of anions, the anions apart and the film unpolarised. Then r²SCAN relaxed it for up to about eight steps at one k-point, with the channel's inner planes held, and lined up the two sides by the potentials at their atoms. The insulator's edges are medians over 6 cells of the glass alone, which PET-MAD quenched and r²SCAN relaxed. They are from PBE0 with 1/ε∞ of exact exchange, in one snapshot of PET-MAD's zero-point and 300 K vibrations. The channel's edges are HSE06's at r²SCAN's lattice, with the valence edge raised as spin–orbit coupling raises r²SCAN's. The code is our DFT code, but for the channel's lattice and spin–orbit shift and the glass's ε∞, which are VASP's. The optical permittivity is from r²SCAN in VASP.", "check_against_measurements": {"summary": "This method failed its check, against internal photoemission from one group on 12 channels and photoemission from seven groups on silicon. Between channels, a change in the insulator's conduction edge over the channel's valence edge was 0.68 eV off (root mean square), where 0.5 was allowed and predicting no change gives 0.70. A change of insulator was 0.69 eV off for electrons, against 0.64, and 0.87 for holes, against 0.92. Without silica, both were about twice as far off as predicting no change. Against internal photoemission, the conduction edges of insulators other than silica lay 0.5 eV too low on silicon, on average, and 0.5 eV too high on germanium. Barriers for holes were 0.7 eV too high on average, and Al₂O₃'s and HfO₂'s on silicon 0.9 to 2.3 eV too high. Nine of the alloy channels weren't compared, SiGe among them. The channel's gap, which the barrier for electrons subtracts, is unchecked, as are the density, the permittivity and the bonds.", "properties": {}}, "caveats": ["The potential feels no long-range field, and it sets where the ions near the interface end up, and so the interface's dipole. Melting eight pairs again in r²SCAN moved their mean barriers by up to 0.7 eV, and the standard errors leave that out.", "A stack has a gap if r²SCAN gives it over 0.3 eV at its one k-point. The others are averaged in, and the mean is unsound if they are the majority.", "By our own rule, a cell is partly crystallised if its cations' strongest Bragg peak is over half a perfect crystal's. Glassy ones have 0.15 to 0.4 of it, and some lie between.", "The hybrid's gaps of these glasses can miss those of real films by about 2 eV either way. Silica's is 9.9 eV against a measured 8.9 (Afanas'ev and Stesmans, 2000)."], "percent_of_stacks_with_a_gap": 40.0, "channel_gap_ev": 0.236, "values": {"electron_barrier_ev": null, "hole_barrier_ev": null, "insulator_gap_ev": 8.277, "density_g_cm3": 2.25, "optical_permittivity": 2.36}, "standard_errors_of_sampling": {"electron_barrier_ev": 0.228, "hole_barrier_ev": 0.156, "insulator_gap_ev": 0.209, "density_g_cm3": 0.038, "optical_permittivity": 0.041}, "standard_deviation_between_stacks_ev": 0.434, "with_the_glass_edges_from": {"r2scan": {"electron_barrier_ev": null, "hole_barrier_ev": null}, "hse06": {"electron_barrier_ev": null, "hole_barrier_ev": null}, "dielectric_dependent_pbe0_at_rest": {"electron_barrier_ev": null, "hole_barrier_ev": null}}, "partly_crystallised_but_counted_with_the_rest": {"stacks": "0 of 10", "cells_of_the_glass": "0 of 6"}, "definitions": "The barrier for holes is the channel's valence edge less the insulator's, and that for electrons is the insulator's conduction edge less the channel's. By our own rule, the glass's valence edge passes over one filled level for every 20 anions, which in oxides usually puts it 0.2 to 0.7 eV under the highest, and with nitrogen can put it further. Its conduction edge passes over up to as many empty levels that are spread over fewer than ten atoms.", "notes_on_the_results": {"why_null": "Most of this design's stacks have no gap, so charge can cross their interfaces and pin the line-up. The mean barriers are left null, as are those of each stack with no gap."}, "run_times": ["r²SCAN and HSE06 on the channel's crystal in our DFT code (8 atoms): 52 s on 16 vCPUs (AMD EPYC).", "melt, quench and vibrations of the glass with PET-MAD, 6 runs (123 atoms): 1,423 to 1,888 s each on 4 vCPUs (AMD EPYC, Intel Xeon).", "r²SCAN relaxation of the glass in our DFT code, 6 runs (123 atoms): 105 to 310 s each on 16 vCPUs (AMD EPYC, Intel Xeon).", "levels of the glass in our DFT code, once with HSE06 and twice with dielectric-dependent PBE0, 6 runs (123 atoms): 286 to 684 s each on 16 vCPUs (AMD EPYC, Intel Xeon).", "melt and quench of the insulator on the channel with PET-MAD, 10 runs (279 atoms): 1,120 to 1,779 s each on 16 vCPUs (AMD EPYC).", "r²SCAN relaxation of the stack in our DFT code, 10 runs (279 atoms): 307 to 1,328 s each on 16 vCPUs (AMD EPYC, Intel Xeon)."]}